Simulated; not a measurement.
{"material": "amorphous Ge₂₇Te₃₁S₂₂Se₂₀", "family": "selector and phase-change alloys", "design": {"base": "Ge", "second": "Te", "second_percent": 31, "third": "S", "third_percent": 22, "fourth": "Se", "fourth_percent": 20}, "nominal_atomic_percent": {"Ge": 27.0, "S": 22.0, "Se": 20.0, "Te": 31.0}, "method": "One cell of this glass, which learned potentials quenched from the melt and DFT then relaxed. One cell's values scatter about the glass's. The melts were cooled under a load, which was chosen to bring six trial glasses near their measured densities. So fast a quench leaves more disorder than a real glass has, and the composition may really crystallise or unmix. VASP then calculated the cells in r²SCAN+rVV10 at one k-point, without spin. A cell counts as relaxed if no force is over 0.15 eV/Å. A learned potential proposes how the ions follow a strain or a field, and directions in which it slides are pinned. That can leave one cell's modulus a fifth too high. The moduli are Voigt's averages, an upper bound. Neighbours are counted within 0.4 Å of the sum of their covalent radii but not across four-membered rings, and their means are over the atoms. The mean bond length averages each kind of bond's median. The formation energy is from the elements' crystals and molecules, whose runs had their own cutoff and k-meshes, with no correction. The electrons' responses are plain r²SCAN's. The spectrum is of independent electrons on a finer mesh, with the empty bands raised by HSE06's shift. Tauc's line is fitted where α is 100,000 to 400,000 per cm. The index is at 1550 nm, from that spectrum alone. The index leaves out the defects' absorption, below the Tauc gap or under 0.25 eV in r²SCAN. A nearly gapless cell's index can be a fifth from the others'.", "check_against_measurements": {"summary": "Against measurements on chalcogenide films and glasses, this method's mean error, and its root-mean-square error in a change, were: density 3% low and 4% (32 cases, and 1 with no value); Young's modulus 14% low and 20% (32 cases); index 7% high and 11% (18 cases); dielectric constant κ 4% high and 24% (8 cases, and 2 with no value); Tauc gap 22% low and 29% (27 cases). Over amorphous materials of all sorts, they were 1% high and 2% for 50 bond lengths, and 1% high and 13% for 53 coordination numbers. Between like materials the Tauc gap did no better than predicting no change. There were too few cases to judge dielectric constant κ. No formation energy or thermal conductivity was compared.", "properties": {"density": {"bar": "met", "least_change_taken_as_resolved": "10%"}, "Young's modulus": {"bar": "missed, with an error in a change of 20%, against a bar of 13% and 44% for predicting no change", "least_change_taken_as_resolved": "22%"}, "refractive index": {"bar": "missed, with an error in a change of 11%, against a bar of 3.5% and 22% for predicting no change", "least_change_taken_as_resolved": "13%"}, "mean bond length": {"bar": "missed, with an error in a change of 2.7% among films, against a bar of 2% and 22% for predicting no change", "least_change_taken_as_resolved": "4%"}, "mean coordination number": {"bar": "missed, with an error in a change of 13% (15% among films), against a bar of 10% and 69% for predicting no change", "least_change_taken_as_resolved": "17%"}}, "failed": {"Tauc gap, between like materials": "an error in a change of 29%, against a bar of 9% and 24% for predicting no change"}}, "atoms_in_the_cell": {"Ge": 27, "S": 22, "Se": 20, "Te": 31}, "density_g_per_cm3": 4.406, "youngs_modulus_gpa": 21.313, "mean_coordination": 2.6, "mean_bond_length_angstrom": 2.453, "formation_energy_ev_per_atom": -0.129, "bulk_modulus_gpa": 16.087, "shear_modulus_gpa": 8.331, "failures": [], "structure_from_the_learned_potential": {"cubic_cell_side_angstrom": 14.624, "positions_angstrom": {"Ge": [[0.508, 1.773, 14.436], [8.747, 6.681, 10.927], [11.162, 6.491, 13.462], [9.623, 14.427, 2.763], [3.096, 14.427, 12.945], [8.565, 2.551, 3.485], [6.929, 0.902, 13.237], [1.182, 9.741, 11.988], [7.953, 12.958, 0.002], [8.282, 12.03, 8.567], [13.462, 9.156, 9.436], [5.024, 4.972, 6.869], [11.128, 6.9, 1.988], [10.758, 9.145, 4.423], [11.688, 4.425, 4.5], [3.621, 8.03, 13.323], [12.625, 3.734, 1.135], [12.22, 11.893, 4.214], [1.282, 12.006, 4.297], [6.209, 4.968, 10.238], [5.476, 7.533, 4.252], [5.643, 14.024, 10.074], [5.331, 2.74, 1.435], [4.749, 6.348, 0.888], [10.213, 8.758, 8.132], [3.772, 10.344, 5.131], [2.821, 7.522, 6.536]], "S": [[9.529, 8.232, 2.759], [6.667, 2.893, 14.262], [8.247, 9.778, 8.22], [9.245, 7.562, 12.937], [5.883, 13.829, 14.247], [0.8, 14.496, 13.324], [12.196, 7.872, 0.312], [5.468, 6.74, 13.413], [3.346, 6.866, 4.419], [6.301, 3.827, 8.296], [5.629, 9.772, 4.045], [3.798, 4.381, 1.282], [8.103, 12.877, 2.228], [12.609, 6.287, 3.541], [3.057, 7.821, 0.871], [3.9, 9.375, 7.133], [6.429, 3.207, 3.37], [10.469, 7.018, 9.515], [3.422, 6.012, 8.063], [9.292, 1.698, 1.572], [11.873, 10.252, 8.281], [6.212, 1.334, 11.174]], "Se": [[10.064, 11.304, 5.089], [12.536, 2.64, 3.243], [9.325, 4.646, 4.321], [12.876, 9.706, 3.475], [9.132, 14.582, 13.348], [8.926, 0.671, 4.883], [10.416, 4.923, 0.723], [10.573, 7.522, 6.139], [8.323, 4.357, 11.218], [1.89, 7.389, 11.84], [7.15, 12.271, 10.639], [6.634, 6.554, 6.062], [6.653, 7.325, 10.03], [12.419, 5.467, 11.919], [12.702, 1.785, 14.449], [3.381, 12.666, 5.263], [1.79, 9.696, 3.963], [8.112, 10.77, 13.814], [6.577, 6.843, 2.257], [6.725, 12.509, 6.82]], "Te": [[0.687, 10.849, 0.024], [11.12, 2.557, 10.577], [3.049, 2.242, 10.353], [3.933, 3.146, 5.344], [3.241, 11.899, 14.504], [1.349, 3.705, 6.158], [1.403, 1.881, 2.342], [1.03, 10.568, 9.344], [3.785, 0.64, 1.751], [9.787, 1.256, 8.448], [14.053, 6.749, 8.699], [12.001, 11.823, 12.234], [12.882, 9.169, 11.969], [0.565, 2.846, 9.305], [0.953, 4.019, 13.183], [13.474, 1.207, 10.953], [4.056, 4.504, 11.649], [10.627, 13.26, 8.579], [6.065, 0.206, 7.602], [0.102, 5.254, 0.823], [4.158, 10.393, 12.331], [12.444, 4.026, 6.974], [14.238, 12.958, 9.905], [12.113, 13.743, 2.4], [12.623, 1.29, 6.65], [14.0, 12.505, 6.06], [10.569, 11.141, 14.521], [0.81, 13.03, 1.944], [3.115, 13.347, 10.396], [0.706, 1.004, 5.812], [0.253, 7.842, 6.294]]}}, "structure_relaxed_by_dft": {"cubic_cell_side_angstrom": 14.566, "positions_angstrom": {"Ge": [[0.421, 1.924, 14.325], [8.707, 6.722, 10.885], [10.957, 6.558, 13.448], [9.546, 14.348, 2.756], [3.055, 14.391, 13.266], [8.506, 2.537, 3.503], [6.909, 0.925, 13.268], [1.908, 9.81, 11.546], [7.792, 12.876, 0.093], [8.28, 11.979, 8.449], [13.511, 9.13, 9.526], [5.007, 4.84, 6.866], [10.963, 6.915, 2.042], [10.769, 9.106, 4.476], [11.642, 4.417, 4.484], [3.95, 8.1, 13.149], [12.464, 3.86, 1.057], [12.208, 11.857, 4.209], [1.37, 11.895, 4.195], [6.183, 4.945, 10.221], [5.47, 7.367, 4.214], [5.795, 13.979, 10.134], [5.245, 2.707, 1.51], [4.77, 6.26, 0.804], [10.262, 8.736, 8.162], [3.831, 10.201, 5.108], [2.845, 7.403, 6.55]], "S": [[9.403, 8.255, 2.892], [6.592, 2.92, 14.272], [8.269, 9.719, 8.165], [9.113, 7.701, 12.869], [5.772, 13.837, 14.228], [0.721, 14.518, 13.371], [11.999, 7.927, 0.371], [5.608, 6.562, 13.296], [3.324, 6.73, 4.419], [6.348, 3.763, 8.307], [5.664, 9.605, 3.993], [3.723, 4.363, 1.287], [8.003, 12.79, 2.32], [12.521, 6.306, 3.531], [3.13, 7.77, 0.687], [3.99, 9.231, 7.12], [6.366, 3.209, 3.441], [10.528, 7.021, 9.574], [3.442, 5.896, 8.095], [9.196, 1.673, 1.574], [11.933, 10.227, 8.323], [6.307, 1.377, 11.165]], "Se": [[10.085, 11.266, 5.166], [12.447, 2.684, 3.136], [9.27, 4.606, 4.394], [12.849, 9.676, 3.459], [9.084, 14.453, 13.432], [8.892, 0.634, 4.886], [10.166, 5.011, 0.772], [10.702, 7.476, 6.194], [8.288, 4.414, 11.262], [2.295, 7.461, 11.502], [7.409, 12.309, 10.643], [6.619, 6.405, 6.032], [6.62, 7.302, 9.919], [12.1, 5.348, 11.965], [12.55, 1.891, 14.329], [3.47, 12.532, 5.186], [1.83, 9.558, 3.97], [7.867, 10.653, 13.915], [6.584, 6.729, 2.211], [6.556, 12.385, 6.855]], "Te": [[0.546, 10.645, 13.611], [10.88, 2.351, 10.603], [2.98, 2.226, 10.215], [3.878, 3.024, 5.365], [2.933, 11.848, 0.102], [1.265, 3.68, 6.087], [1.287, 2.153, 2.238], [1.061, 10.647, 9.161], [3.564, 0.68, 1.875], [9.756, 1.251, 8.31], [14.126, 6.668, 8.877], [11.592, 11.864, 12.106], [12.784, 9.333, 12.034], [0.507, 2.737, 9.149], [0.861, 4.146, 13.012], [13.322, 1.128, 10.927], [4.073, 4.364, 11.652], [10.601, 13.187, 8.292], [5.953, 0.159, 7.627], [0.047, 5.364, 0.73], [4.346, 10.608, 12.145], [12.527, 4.018, 6.908], [14.088, 13.058, 9.886], [12.03, 13.632, 2.311], [12.568, 1.284, 6.583], [14.064, 12.481, 6.0], [10.345, 11.142, 14.453], [0.816, 12.869, 1.884], [3.34, 13.223, 10.605], [0.725, 0.915, 5.715], [0.254, 7.696, 6.406]]}}, "run_times": ["melt and quench on a learned NEP in LAMMPS, and an anneal on PET-MAD-S 1.6, 6 runs (100 atoms): 1,038 to 1,244 s each on 4 vCPUs (AMD EPYC).", "r²SCAN+rVV10 relaxation in VASP, 6 runs (100 atoms): 604 to 2,771 s each on 16 vCPUs (AMD EPYC).", "r²SCAN response to a field in VASP, 4 runs (100 atoms): 2,696 to 3,938 s each on 16 vCPUs (AMD EPYC).", "r²SCAN+rVV10 force constants in VASP, 4 runs (100 atoms): 595 to 1,125 s each on 16 vCPUs (AMD EPYC).", "r²SCAN+rVV10 elastic constants in VASP, 6 runs (100 atoms): 1,113 to 2,693 s each on 16 vCPUs (AMD EPYC, Intel Xeon).", "HSE06 levels in VASP, 4 runs (100 atoms): 239 to 265 s each on 16 vCPUs (AMD EPYC).", "r²SCAN optical spectrum in VASP, 4 runs (100 atoms): 771 to 1,300 s each on 16 vCPUs (AMD EPYC)."]}